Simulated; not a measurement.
{"step": "SiH2N(CH3)2* → N(CH3)2* + SiH2*", "face": "NiSi₂(111)", "about": "Part of a network of reactions for the thermal atomic layer deposition of NiSi2 on itself. The slab was cut from the crystal at rev-vdW-DF2's lattice (a = 5.437 Å), and is 10.9 Å thick, with its lowest 50% of atoms held and Si outermost. In rev-vdW-DF2 it had the lowest surface energy of 18 endings of 9 low-index faces that aren't polar, each in its smallest cell, at chemical potentials midway between those of the film's equilibria with its two neighbouring solids. In rev-vdW-DF2's tests of this slab with Cl, CO and an adatom, a finer k-mesh than the energies' moved an energy of adsorption by up to 0.02 eV (2.5%), a wider cell (where the site was the same) by 0.009 eV (1.1%), and more held layers by 0.01 eV (1.2%), where the percentages are of those energies' mean size.", "method": "Plane-wave PAW DFT in our DFT code. rev-vdW-DF2 made the structures and vibrations, from starts that learned potentials proposed, and r²SCAN+rVV10, optB88-vdW and RPBE are single points on those structures. optB88-vdW is close kin to rev-vdW-DF2, so their agreement shows little, and RPBE has no dispersion, so it binds large fragments too weakly. A star marks what is adsorbed. Each fragment is alone in its cell on a clean face, where a film that grows is crowded and rough. Energies are electronic, with no zero-point energy unless they say so. The slab is Ni36Si72, with its lowest 54 atoms held, in a cell of 1.15 nm² by 27.5 Å, with a dipole correction. Its k-mesh is 2×2 shifted for structures and 3×3 shifted for energies, which are extrapolated from a Gaussian smearing of 0.2 eV. Each energy had a search for lower electronic states. rev-vdW-DF2's also tested for a magnet, and the other methods have spin only where it found one. Wavenumbers are with the slab held still, so by the reduced mass the stretch of a bond to one of its atoms is too low, by up to about half where that atom is much the lighter. Reactants and products are each at their lowest found, and apart, from runs that aren't among those timed here. Atoms count as bonded within 1.22 times the sum of their covalent radii plus 0.1 Å, and hollows of different stacking aren't told apart.", "search": "The learned potential PET-MAD began 18 scans and 40 guesses with the bonds half made, and refined the lowest, which it also tried at 24 other places. Another learned potential climbed from 32 copies of the lowest tops. DFT tried 1 of the lowest paths, and a lower one may exist. Moves between sites and conformers are taken to be faster than the step. One calculator jumped between all these structures, which is the likely cause of any warning on its trajectory's energy.", "known_errors": ["Against 15 barriers of small molecules on Ru, Rh, Ir and NiAl, derived from measurements (three are those of functionals that match molecular beams, one of them RPBE), the mean absolute error was 0.41 eV (46% of the mean size) in rev-vdW-DF2, 0.50 (55%) in r²SCAN+rVV10, 0.35 (39%) in optB88-vdW and 0.16 (18%) in RPBE. On average rev-vdW-DF2 put the 7 from the gas 0.56 eV (77%) too low, the 5 splittings on the surface 0.29 eV (31%) too low and the 3 recombinations 0.28 eV (22%) too high. In rev-vdW-DF2, 29 differences between them of over 0.2 eV (0.87 on average) were 58% off, and 86% had the right sign. So rev-vdW-DF2 missed our pass mark (0.2 eV and 25%, with differences under 50% off and 85% right in sign). RPBE met it. Trends between faces are barely tested. No measured case had a halogen, a precursor or a large ligand, or was on Mo or a silicide.", "A random 162 steps were searched again on PET-MAD alone, about three times as hard and from another seed. In rev-vdW-DF2 its top was over 0.1 eV lower (about 14% of a typical barrier) in 24, and that much higher in 11. Only 10 of the lower ones were converged saddles that lead to the products, and those were at most 0.5 eV lower.", "As a test of the program alone, VASP made r²SCAN+rVV10 single points on the same structures for 1099 steps of smaller fragments without spin. Its barriers differed from our DFT code's by a mean 0.004 eV (0.6% of their mean size), and by at most 0.03."], "outcome": "The top is a saddle that was converged on DFT's forces, with a negative curvature along its mode. DFT relaxations from its two sides gave the structures before and after it. Those could stop at 0.05 eV/Å, so either may be a shelf and no true minimum.", "top_above_the_reactants_eV": {"rev-vdW-DF2": 0.31, "r²SCAN+rVV10": 0.32, "optB88-vdW": 0.33, "RPBE": 0.3, "range": "0.03 eV, 10% of their mean size (0.02 eV without RPBE)"}, "reaction_energy_eV": {"rev-vdW-DF2": 0.02, "r²SCAN+rVV10": 0.0, "optB88-vdW": 0.05, "RPBE": -0.12, "range": "0.17 eV, of values near zero (0.05 eV without RPBE)", "signs": "differ, but only by RPBE's"}, "rates": {"about": "By transition-state theory, at kT/h over the highest in free energy of the top and the two sides, with no tunnelling, diffusion or count of equivalent paths. Where two fragments meet, a constant is per site, and is to be multiplied by both coverages. The adsorbate's atoms vibrate harmonically on a rigid slab, with imaginary modes and those under 50 cm⁻¹ raised to that, which understates the entropy of what is loosely bound.", "°C": [200, 300, 400], "forward": {"rev-vdW-DF2_zero_point_change_to_the_top_eV": -0.07, "rev-vdW-DF2_prefactor_over_the_top_at_300_°C_per_s": "1.8e+13", "log10_rate_constant_per_s": {"rev-vdW-DF2": [10.6, 11.1, 11.5], "r²SCAN+rVV10": [10.5, 11.0, 11.4], "optB88-vdW": [10.4, 11.0, 11.3], "RPBE": [10.7, 11.2, 11.6], "range": [0.3, 0.2, 0.3], "range_without_RPBE": [0.2, 0.1, 0.2]}}, "backward": {"rev-vdW-DF2_zero_point_change_to_the_top_eV": 0.01, "rev-vdW-DF2_prefactor_over_the_top_at_300_°C_per_s": "1.4e+12", "log10_rate_constant_per_s": {"rev-vdW-DF2": [8.9, 9.5, 9.9], "r²SCAN+rVV10": [8.6, 9.2, 9.7], "optB88-vdW": [9.1, 9.6, 10.0], "RPBE": [7.6, 8.4, 8.9], "range": [1.5, 1.2, 1.1], "range_without_RPBE": [0.5, 0.4, 0.3]}}}, "in_rev-vdW-DF2": {"apart": {"SiH2N(CH3)2*": "N to 1 Si; Si to 1 Si", "N(CH3)2*": "N to 1 Si", "SiH2*": "Si to 1 Ni and 2 Si"}, "along_the_path": {"before": {"eV_against_the_top_on_the_structures_mesh": -0.31, "parting_N5–Si10_Å": 1.97, "bonded": "N to 1 Si; Si to 1 Ni and 2 Si"}, "top": {"eV_against_the_top_on_the_structures_mesh": 0.0, "parting_N5–Si10_Å": 2.97, "bonded": "N to 1 Si; Si to 1 Ni and 1 Si"}, "after": {"eV_against_the_top_on_the_structures_mesh": -0.24, "parting_N5–Si10_Å": 3.36, "bonded": "N to 1 Si; Si to 1 Ni and 2 Si"}}, "at_the_top": {"bonds_to_the_slab_Å": {"N5–Si(s)": [1.76], "Si10–Si(s)": [2.27], "Si10–Ni(s)": [2.34]}, "own_bonds_Å": {"C1–N5": 1.45, "N5–C6": 1.45, "Si10–H11": 1.49, "Si10–H12": 1.5}, "bader_charge_e": -0.45, "bader_charges_e": {"C1": 0.34, "N5": -1.42, "C6": 0.33, "Si10": 1.52}, "work_function_eV": {"clean": 4.74, "with_it": 4.28}, "d_band_centre_of_the_bonded_atoms_when_clean_eV": -2.67, "largest_move_of_a_slab_atom_Å": 0.21, "wavenumbers_cm-1": "76i 58 89 133 150 208 216 260 268 298 344 428 502 524 631 875 940 1043 1065 1109 1151 1237 1386 1410 1413 1425 1432 1452 2115 2139 2868 2874 2923 2929 2978 3007", "structure_Å": "C1 0.00 0.00 2.69; H2 1.10 0.09 2.81; H3 -0.22 -0.97 2.23; H4 -0.45 0.02 3.70; N5 -0.55 1.08 1.89; C6 -0.43 2.38 2.53; H7 -0.87 2.33 3.54; H8 -0.97 3.15 1.96; H9 0.62 2.70 2.63; Si10 -3.48 1.41 1.62; H11 -3.73 2.47 2.64; H12 -3.07 0.13 2.27; Si(s) -0.91 0.92 0.18; Ni(s) -2.86 1.99 -0.56; Si(s) -5.02 0.88 0.03"}}, "run_times": ["a search for a fragment's poses with the learned potential PET-MAD (120 atoms): 957 s on 16 vCPUs (AMD EPYC).", "a search for a step's saddles with the learned potential PET-MAD (120 atoms): 2,199 s on 16 vCPUs (AMD EPYC).", "rev-vdW-DF2 search for a saddle and its ends in our DFT code, with the learned potential PET-MAD choosing the steps (120 atoms): 399 s on 16 vCPUs (AMD EPYC).", "rev-vdW-DF2 relaxation of a slab in our DFT code (108 atoms): 33 s on 16 vCPUs (AMD EPYC).", "rev-vdW-DF2 single point on a slab in our DFT code, with a search for lower electronic states, 3 runs (108 to 120 atoms): 26 to 305 s each on 16 vCPUs (AMD EPYC).", "r²SCAN+rVV10 single point on a slab in our DFT code, with a search for lower electronic states, 2 runs (108 to 120 atoms): 128 to 159 s each on 16 vCPUs (AMD EPYC).", "optB88-vdW single point on a slab in our DFT code, with a search for lower electronic states, 2 runs (108 to 120 atoms): 47 to 70 s each on 16 vCPUs (AMD EPYC, Intel Xeon).", "RPBE single point on a slab in our DFT code, with a search for lower electronic states, 2 runs (108 to 120 atoms): 39 to 45 s each on 16 vCPUs (AMD EPYC).", "searches for saddles and their ends with a learned potential, and not DFT (120 atoms): 31 s on one shared H100.", "rev-vdW-DF2 force constants of an adsorbate by finite differences in our DFT code, 2 runs (120 atoms): 624 to 1,005 s each on 16 vCPUs (AMD EPYC, Intel Xeon)."]}